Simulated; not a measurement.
{"compound": "Mo(C5Me5)(CH2SiMe3)O2", "formula": "C14H26MoO2Si", "g_per_mol": 350.4, "ligands_with_charges_guessed_from_their_bond_lengths": {"C5Me5": "Cc1c(C)c(C)[c-](C)c1C, bound by 5 C in the start", "CH2SiMe3": "C[Si](C)(C)[CH2-], bound by 1 C in the start", "O": "[O-2], bound by 1 O in the start"}, "crystal": "This packing is hypothetical. The start is the measured structure of W(C5Me5)(CH2SiMe3)O2 (at 294 K, Legzdins et al., 1996, doi:10.1107/S0108270196001217; COD 2004990), with its W replaced by Mo. A real crystal of the compound, if there is one, may pack or join in another way, which would probably make it less volatile. As it's used here, it's in Pnma and is made of molecules, with 4 C14H26MoO2Si in a primitive cell.", "method": "Plane-wave PAW DFT in VASP 6.6.1, at 520 eV, without spin–orbit coupling. rev-vdW-DF2 relaxed the crystal, with its cell and in its starting symmetry unless a mode at Γ proved clearly unstable, and the free molecule. r²SCAN-D4, r²SCAN+rVV10 and, in all but the dearest crystals, PBE0-D4 are single points on those structures. The compound is taken to stay this crystal and to evaporate whole: melting, other crystal forms, the loss of a ligand and decomposition weren't calculated, so a value doesn't show that it can be sublimed. Each molecule is in a cube that keeps it over 9 Å from its images, with a dipole correction. The crystal's k-mesh is 2×2×1 for its energies, in a primitive cell of 9.3×11.9×14.4 Å, and repeats over at least 10.5 Å for its relaxation. PBE0's exact exchange is cut off at 7 Å in both phases. No larger or smaller molecule was tried in the vapour. Its vibrations weren't calculated, so it has no vapour pressure, and the crystal's stability is untested.", "known_errors": ["In a check against measurements, rev-vdW-DF2 met our marks for enthalpies and temperatures, but missed our mark for changes between like compounds. They're mostly halides, carbonyls, cyclopentadienyls and β-diketonates, with no amide or alkoxide. Some vibrations, single points and gases' shapes were redone after its first scores.", "On 69 measured crystals the enthalpy's mean error was 13% in rev-vdW-DF2, 13% in r²SCAN-D4, 19% in r²SCAN+rVV10 and 11% in PBE0-D4, with biases of +8%, +3%, +17% and +3%. Part of that is the measurements', as two of one compound differ by 13% on average, in the 39 that have several. In rev-vdW-DF2 the change between 92 like pairs was off by 14 kJ/mol (81% of its mean size), with the right sign in 40 of the 53 changes of 10 kJ/mol or more.", "On 29, the kelvins at which a measured pressure is reached were off by 8%, 12%, 8% and 12%, in that order of methods, and the pressures by a mean 1.0, 1.6, 1.0 and 1.7 powers of ten. For the 16 metal-organics, hypothetical packings included, log10 of the calculated pressure over the measured one averaged +1.2, +1.9, +0.1 and +2.4, and 9 M(acac)3's entropies of sublimation were 12 to 20% too high, which r²SCAN+rVV10's high enthalpies offset.", "Hypothetical packings were off by 24% in 25 enthalpies and 15% in 6 temperatures, in rev-vdW-DF2. The worst temperature, ZrBr4's, was off by -44%.", "A second DFT program, our DFT code, repeated 44 early crystals' static energies on the same structures. It differed by a mean 1.5% in r²SCAN+rVV10, but was always lower in rev-vdW-DF2: by 4 to 7% for compounds with carbon, and by up to 18% for halides.", "In small crystals, 680 eV (six tested) or finer grids (five) moved the static energies by 0.6% at most. Another 3 Å on the least vacuum and the mesh's least repeat (eleven) moved them by up to 0.3%, or 2% in SbI3. A larger cell for the vibrations moved six crystals' entropies by up to 1.6%, and their lowest optical modes by up to 7%, but in 39 whose first cell had forces of over 0.04 eV/Å it moved the entropy by up to 6%, and in 17 of those a low mode by 10 to 58%. ", "For a random 30 early molecules of over 35 atoms, a longer search of the gas's shapes, from another seed, gained at most 0.6 kJ/mol (0.3% of the static energy). "], "spin": {"net_unpaired_electrons": "0", "about": "No other spin of the crystal's own molecule was calculated."}, "sublimation": [{"change": "Mo(C5Me5)(CH2SiMe3)O2, crystal → Mo(C5Me5)(CH2SiMe3)O2, gas", "static_energy_kJ_per_mol": {"rev-vdW-DF2": 126.6, "r²SCAN-D4": 113.1, "r²SCAN+rVV10": 129.0, "PBE0-D4": 111.2, "range": "17.8 kJ/mol, 15% of their mean size"}, "enthalpy_at_298_K_kJ_per_mol_guessed_as_2RT_less": {"rev-vdW-DF2": 121.6, "r²SCAN-D4": 108.2, "r²SCAN+rVV10": 124.0, "PBE0-D4": 106.2, "range": "17.8 kJ/mol, 15% of their mean size"}}], "parts_of_the_first_static_energy_kJ_per_mol": {"parting_the_rigid_molecules_in_rev-vdW-DF2": 136.0, "their_relaxing_in_the_gas_in_rev-vdW-DF2": -9.5, "the_D4_term_of_r²SCAN-D4": 71.3, "the_D4_term_of_PBE0-D4": 116.3}, "in_rev-vdW-DF2": {"mean_bonds_Å": {"relaxed_crystal": {"Mo–O": 1.732, "Mo–C": 2.392}, "gas": {"Mo–O": 1.725, "Mo–C": 2.401}}, "crystal": {"density_g_per_cm3": 1.459, "short_contacts_between_molecules_Å": {"H···H": 2.08, "C···H": 2.65, "O···H": 2.55, "Mo···C": 3.99}, "space_group": "Pnma", "hall_symbol": "-P 2ac 2n", "cell_Å_and_degrees": [9.294, 11.935, 14.378, 90.0, 90.0, 90.0], "fractional_sites": "Mo 0.1445 0.2500 0.9059; Si 0.3216 0.2500 0.1142; O 0.2447 0.1307 0.8833; C 0.0501 0.2500 0.6853; C 0.9592 0.0346 0.7993; C 0.8257 0.1178 0.9949; C 0.2911 0.2500 0.2444; C 0.4260 0.1201 0.0839; C 0.9852 0.2500 0.7808; C 0.9437 0.1522 0.8331; C 0.8877 0.1893 0.9195; C 0.1395 0.2500 0.0551; H 0.1687 0.2500 0.6868; H 0.0146 0.1754 0.6466; H 0.9009 0.0247 0.7329; H 0.9143 0.9748 0.8496; H 0.0731 0.0123 0.7876; H 0.8432 0.1542 0.0643; H 0.7081 0.1099 0.9860; H 0.8700 0.0323 0.9952; H 0.3959 0.2500 0.2808; H 0.2310 0.1751 0.2670; H 0.3718 0.0447 0.1112; H 0.4372 0.1094 0.0081; H 0.5343 0.1231 0.1151; H 0.0781 0.1759 0.0784"}, "gas": {"Mo(C5Me5)(CH2SiMe3)O2": {"search": "The learned potential OrbMol-v2 relaxed 32 shaken starts, with any groups turned, and no other isomer tried. DFT relaxed the shape that it has in the crystal's start, and the potential's lowest. They ended within 0.3 kJ/mol. One ring was then turned halfway to its next atom and it was relaxed again, which gained under 0.3 kJ/mol, if anything.", "ligand_atoms_at_bonding_distance": "Mo has 6 C and 2 O", "dipole_D": 4.95, "structure_Å": "Mo 0.449 -0.283 0.120; Si -1.147 1.227 2.657; O -0.156 -1.615 1.037; O 2.001 0.184 0.706; C 2.153 -2.322 -1.846; C -0.971 -2.853 -1.669; C 2.638 0.775 -2.303; C -2.461 -0.027 -1.975; C -0.257 2.207 -2.380; C -1.766 2.923 3.215; C -2.513 -0.042 2.903; C 0.370 0.773 3.667; C 1.087 -1.270 -1.887; C -0.335 -1.512 -1.843; C 1.298 0.134 -2.132; C -0.984 -0.262 -1.961; C 0.027 0.760 -2.136; C -0.760 1.348 0.806; H 1.852 -3.178 -1.224; H 2.352 -2.703 -2.863; H 3.096 -1.925 -1.447; H -0.740 -3.508 -2.526; H -2.063 -2.772 -1.592; H -0.612 -3.349 -0.753; H 3.125 0.421 -3.227; H 2.557 1.869 -2.366; H 3.301 0.540 -1.456; H -2.716 0.983 -1.623; H -2.860 -0.120 -3.000; H -2.997 -0.749 -1.343; H -1.082 2.573 -1.751; H -0.552 2.370 -3.432; H 0.621 2.836 -2.180; H -2.053 2.906 4.279; H -2.647 3.240 2.635; H -0.986 3.692 3.090; H -3.426 0.245 2.357; H -2.194 -1.033 2.545; H -2.777 -0.133 3.969; H 1.213 1.448 3.450; H 0.704 -0.254 3.453; H 0.146 0.844 4.744; H -1.717 1.425 0.263; H -0.181 2.266 0.598"}}}, "run_times": ["r²SCAN single point on a molecule, to choose its spin, in VASP (44 atoms): 83 s on 16 vCPUs (AMD EPYC).", "rev-vdW-DF2 relaxation of a crystal and its cell in VASP (176 atoms): 1,411 s on 16 vCPUs (AMD EPYC).", "single points on a crystal, up to r²SCAN+rVV10, in VASP (176 atoms): 664 s on 16 vCPUs (AMD EPYC).", "single points on a crystal, up to PBE0, in VASP (176 atoms): 5,365 s on 16 vCPUs (AMD EPYC).", "rev-vdW-DF2 single point on a molecule in its crystal's shape, in VASP (44 atoms): 296 s on 16 vCPUs (AMD EPYC).", "a search of a molecule's shapes, with the learned potential OrbMol-v2 (44 atoms): 230 s on 8 vCPUs (AMD EPYC).", "rev-vdW-DF2 relaxation of a molecule in VASP, 3 runs (44 atoms): 1,840 to 2,790 s each on 16 vCPUs (AMD EPYC, Intel Xeon).", "single points on a molecule, up to r²SCAN+rVV10, in VASP (44 atoms): 605 s on 16 vCPUs (AMD EPYC).", "single points on a molecule, up to PBE0, in VASP (44 atoms): 245 s on 16 vCPUs (AMD EPYC)."]}